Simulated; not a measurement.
{"material": "amorphous Si₂₅Ge₂₂Te₅₃", "family": "infrared chalcogenide glasses", "design": {"base": "Te", "second": "Ge", "second_percent": 22, "third": "Si", "third_percent": 25, "fourth": null, "fourth_percent": 0}, "nominal_atomic_percent": {"Ge": 22.0, "Si": 25.0, "Te": 53.0}, "method": "One cell of this glass, which learned potentials quenched from the melt and DFT then relaxed. One cell's values scatter about the glass's. The melts were cooled under a load, which was chosen to bring six trial glasses near their measured densities. So fast a quench leaves more disorder than a real glass has, and the composition may really crystallise or unmix. VASP then calculated the cells in r²SCAN+rVV10 at one k-point, without spin. A cell counts as relaxed if no force is over 0.15 eV/Å. A learned potential proposes how the ions follow a strain or a field, and directions in which it slides are pinned. That can leave one cell's modulus a fifth too high. The moduli are Voigt's averages, an upper bound. Neighbours are counted within 0.4 Å of the sum of their covalent radii but not across four-membered rings, and their means are over the atoms. The mean bond length averages each kind of bond's median. The formation energy is from the elements' crystals and molecules, whose runs had their own cutoff and k-meshes, with no correction. The electrons' responses are plain r²SCAN's. The spectrum is of independent electrons on a finer mesh, with the empty bands raised by HSE06's shift. Tauc's line is fitted where α is 100,000 to 400,000 per cm. The index is at 1550 nm, from that spectrum alone. The index leaves out the defects' absorption, below the Tauc gap or under 0.25 eV in r²SCAN. A nearly gapless cell's index can be a fifth from the others'.", "check_against_measurements": {"summary": "Against measurements on chalcogenide films and glasses, this method's mean error, and its root-mean-square error in a change, were: density 3% low and 4% (32 cases, and 1 with no value); Young's modulus 14% low and 20% (32 cases); index 7% high and 11% (18 cases); dielectric constant κ 4% high and 24% (8 cases, and 2 with no value); Tauc gap 22% low and 29% (27 cases). Over amorphous materials of all sorts, they were 1% high and 2% for 50 bond lengths, and 1% high and 13% for 53 coordination numbers. Between like materials the Tauc gap did no better than predicting no change. There were too few cases to judge dielectric constant κ. No formation energy or thermal conductivity was compared.", "properties": {"density": {"bar": "met", "least_change_taken_as_resolved": "10%"}, "Young's modulus": {"bar": "missed, with an error in a change of 20%, against a bar of 13% and 44% for predicting no change", "least_change_taken_as_resolved": "22%"}, "refractive index": {"bar": "missed, with an error in a change of 11%, against a bar of 3.5% and 22% for predicting no change", "least_change_taken_as_resolved": "13%"}, "mean bond length": {"bar": "missed, with an error in a change of 2.7% among films, against a bar of 2% and 22% for predicting no change", "least_change_taken_as_resolved": "4%"}, "mean coordination number": {"bar": "missed, with an error in a change of 13% (15% among films), against a bar of 10% and 69% for predicting no change", "least_change_taken_as_resolved": "17%"}}, "failed": {"Tauc gap, between like materials": "an error in a change of 29%, against a bar of 9% and 24% for predicting no change"}}, "atoms_in_the_cell": {"Ge": 22, "Si": 25, "Te": 53}, "density_g_per_cm3": 4.809, "youngs_modulus_gpa": 29.949, "mean_coordination": 2.9, "mean_bond_length_angstrom": 2.575, "formation_energy_ev_per_atom": 0.053, "bulk_modulus_gpa": 21.111, "shear_modulus_gpa": 11.851, "failures": [], "structure_from_the_learned_potential": {"cubic_cell_side_angstrom": 14.649, "positions_angstrom": {"Ge": [[8.256, 3.973, 4.153], [5.44, 13.021, 1.276], [6.951, 8.258, 8.48], [6.305, 10.447, 7.336], [12.179, 7.771, 0.038], [8.273, 12.711, 11.296], [1.205, 0.783, 6.091], [13.867, 0.684, 0.316], [7.921, 3.626, 9.819], [10.294, 10.392, 8.76], [2.973, 7.779, 8.35], [0.52, 11.496, 0.638], [0.74, 7.662, 9.439], [10.779, 5.612, 0.863], [5.902, 9.667, 13.405], [8.85, 0.916, 6.388], [12.416, 14.564, 7.978], [12.434, 9.498, 7.778], [3.627, 7.188, 4.641], [4.889, 7.666, 9.854], [2.15, 1.164, 2.553], [7.365, 7.626, 13.061]], "Si": [[3.741, 9.58, 5.021], [9.996, 6.67, 8.302], [12.357, 4.834, 3.915], [0.012, 14.09, 13.032], [9.098, 8.453, 9.6], [5.676, 6.878, 1.454], [13.388, 2.897, 4.902], [2.34, 13.977, 12.959], [12.289, 1.066, 3.869], [5.193, 1.009, 4.447], [1.214, 14.53, 9.535], [0.754, 8.618, 2.786], [9.445, 7.897, 11.863], [6.132, 5.572, 12.73], [8.244, 13.249, 13.699], [10.765, 5.928, 11.873], [13.329, 8.855, 3.891], [10.136, 4.396, 13.484], [11.489, 1.118, 0.242], [12.063, 7.047, 4.852], [4.86, 1.142, 8.199], [7.355, 14.372, 9.759], [10.338, 4.327, 2.86], [12.087, 7.165, 7.214], [10.823, 2.066, 2.3]], "Te": [[10.751, 12.287, 10.498], [3.144, 12.029, 14.32], [0.174, 13.136, 7.745], [6.346, 0.179, 14.096], [5.003, 5.144, 10.51], [0.522, 8.821, 0.297], [1.534, 7.025, 11.833], [9.338, 1.161, 9.128], [3.612, 8.958, 11.761], [10.501, 13.407, 0.244], [10.65, 4.629, 9.706], [11.142, 2.217, 12.673], [5.864, 2.599, 6.374], [7.463, 11.258, 0.433], [13.444, 2.401, 7.397], [13.943, 10.387, 5.818], [14.03, 5.837, 8.171], [13.127, 6.167, 12.584], [4.6, 9.085, 1.239], [2.404, 1.905, 8.331], [7.755, 5.935, 7.344], [6.638, 10.794, 10.847], [5.672, 1.473, 10.586], [4.579, 2.465, 2.541], [14.128, 0.96, 11.045], [6.095, 10.3, 4.649], [13.975, 9.767, 9.838], [13.44, 4.913, 1.603], [10.052, 3.277, 6.005], [11.99, 10.049, 2.123], [1.747, 6.352, 3.094], [3.432, 5.786, 6.806], [13.922, 14.126, 2.65], [0.953, 2.703, 0.318], [5.872, 13.5, 7.85], [8.148, 7.143, 0.837], [5.854, 6.17, 3.847], [10.703, 9.553, 13.218], [1.27, 3.013, 4.366], [8.836, 11.488, 6.941], [10.105, 10.469, 4.213], [11.224, 14.065, 5.495], [3.168, 1.651, 13.422], [9.614, 7.767, 4.5], [3.393, 14.006, 4.982], [13.813, 11.786, 12.979], [7.774, 3.591, 12.795], [3.156, 10.188, 7.409], [2.89, 13.087, 10.673], [7.216, 14.171, 3.777], [4.427, 5.282, 14.542], [8.271, 1.757, 2.421], [2.033, 10.707, 3.537]]}}, "structure_relaxed_by_dft": {"cubic_cell_side_angstrom": 14.627, "positions_angstrom": {"Ge": [[8.246, 3.97, 3.884], [5.588, 12.928, 1.394], [6.938, 8.151, 8.568], [6.383, 10.327, 7.377], [12.222, 7.698, 0.03], [8.29, 12.676, 11.281], [1.16, 0.691, 5.944], [13.892, 0.696, 0.28], [7.774, 3.65, 9.795], [10.275, 10.35, 8.734], [2.918, 7.837, 8.457], [0.463, 11.555, 0.648], [0.678, 7.653, 9.526], [10.822, 5.589, 0.761], [5.964, 9.731, 13.539], [8.764, 0.932, 6.336], [12.315, 14.504, 7.913], [12.391, 9.428, 7.772], [3.587, 7.228, 4.73], [4.862, 7.679, 9.95], [2.202, 1.117, 2.407], [7.368, 7.665, 13.112]], "Si": [[3.663, 9.634, 5.087], [9.962, 6.589, 8.271], [12.412, 4.879, 3.87], [0.009, 14.064, 12.974], [9.111, 8.4, 9.591], [5.758, 6.879, 1.602], [13.416, 2.943, 4.846], [2.339, 13.991, 12.906], [12.287, 1.12, 3.82], [5.196, 1.036, 4.324], [1.157, 14.459, 9.494], [0.756, 8.676, 2.782], [9.426, 7.881, 11.861], [6.109, 5.629, 12.811], [8.316, 13.188, 13.691], [10.672, 5.883, 11.856], [13.322, 8.86, 3.891], [10.023, 4.359, 13.464], [11.53, 1.163, 0.202], [12.095, 7.029, 4.843], [4.809, 1.103, 8.099], [7.359, 14.321, 9.701], [10.403, 4.376, 2.77], [12.05, 7.103, 7.2], [10.868, 2.138, 2.233]], "Te": [[10.762, 12.252, 10.445], [3.097, 12.153, 14.418], [0.066, 13.053, 7.754], [6.35, 0.038, 14.066], [5.005, 5.133, 10.584], [0.655, 8.892, 0.286], [1.587, 6.88, 11.87], [9.296, 1.2, 9.051], [3.528, 8.893, 11.906], [10.518, 13.454, 0.373], [10.573, 4.562, 9.704], [11.013, 2.173, 12.606], [5.782, 2.619, 6.286], [7.677, 11.177, 0.518], [13.408, 2.36, 7.321], [13.926, 10.332, 5.853], [14.023, 5.823, 8.156], [13.047, 6.183, 12.486], [4.842, 9.199, 1.55], [2.344, 1.814, 8.193], [7.693, 5.851, 7.356], [6.525, 10.811, 10.919], [5.623, 1.422, 10.481], [4.615, 2.457, 2.376], [14.087, 0.968, 11.014], [6.062, 10.306, 4.706], [13.746, 9.65, 9.963], [13.503, 4.955, 1.568], [9.966, 3.277, 5.818], [11.98, 10.135, 2.164], [1.703, 6.4, 3.182], [3.402, 5.834, 6.913], [13.937, 14.128, 2.634], [1.049, 2.707, 0.262], [5.899, 13.463, 7.722], [8.208, 7.058, 0.907], [5.787, 6.074, 3.98], [10.69, 9.524, 13.224], [1.323, 2.973, 4.321], [8.79, 11.507, 6.964], [10.099, 10.389, 4.222], [11.155, 14.09, 5.41], [3.135, 1.737, 13.166], [9.631, 7.64, 4.449], [3.436, 13.975, 4.891], [13.744, 11.768, 12.951], [7.639, 3.565, 12.902], [3.177, 10.237, 7.495], [2.863, 13.035, 10.631], [7.269, 14.183, 3.676], [4.336, 5.504, 14.611], [8.333, 1.719, 2.19], [2.023, 10.785, 3.539]]}}, "run_times": ["melt and quench on a learned NEP in LAMMPS, and an anneal on PET-MAD-S 1.6, 6 runs (100 atoms): 758 to 1,034 s each on 4 vCPUs (AMD EPYC).", "r²SCAN+rVV10 relaxation in VASP, 6 runs (100 atoms): 393 to 938 s each on 16 vCPUs (AMD EPYC, Intel Xeon).", "r²SCAN response to a field in VASP, 2 runs (100 atoms): 2,132 to 3,382 s each on 16 vCPUs (AMD EPYC).", "r²SCAN+rVV10 force constants in VASP, 2 runs (100 atoms): 557 to 637 s each on 16 vCPUs (AMD EPYC, Intel Xeon).", "r²SCAN+rVV10 elastic constants in VASP, 6 runs (100 atoms): 707 to 1,062 s each on 16 vCPUs (AMD EPYC, Intel Xeon).", "HSE06 levels in VASP, 4 runs (100 atoms): 161 to 213 s each on 16 vCPUs (AMD EPYC).", "r²SCAN optical spectrum in VASP, 4 runs (100 atoms): 385 to 815 s each on 16 vCPUs (AMD EPYC, Intel Xeon).", "r²SCAN response to a field in VASP, with no result, 2 runs: 88 to 6,225 s each on 16 vCPUs (AMD EPYC)."]}